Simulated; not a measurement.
{"step": "AlH2Br* → AlHBr* + H*", "face": "Mo(110)", "about": "Part of a network of reactions for the thermal atomic layer deposition of Mo on itself. The slab was cut from the crystal at rev-vdW-DF2's lattice (a = 3.149 Å), and is 6.7 Å thick, with its lowest 50% of atoms held. In rev-vdW-DF2's tests of this slab with Cl, CO and an adatom, a finer k-mesh than the energies' moved an energy of adsorption by up to 0.03 eV (1.5%), a wider cell (where the site was the same) by 0.02 eV (0.8%), and more held layers by 0.02 eV (0.9%), where the percentages are of those energies' mean size. ", "method": "Plane-wave PAW DFT in our DFT code. rev-vdW-DF2 made the structures and vibrations, from starts that learned potentials proposed, and r²SCAN+rVV10, optB88-vdW and RPBE are single points on those structures. optB88-vdW is close kin to rev-vdW-DF2, so their agreement shows little, and RPBE has no dispersion, so it binds large fragments too weakly. A star marks what is adsorbed. Each fragment is alone in its cell on a clean face, where a film that grows is crowded and rough. Energies are electronic, with no zero-point energy unless they say so. The slab is Mo64, with its lowest 32 atoms held, in a cell of 1.12 nm² by 25 Å, with a dipole correction. Its k-mesh is 2×2 shifted for structures and 3×3 for energies, which are extrapolated from a Gaussian smearing of 0.2 eV. Each energy had a search for lower electronic states. rev-vdW-DF2's also tested for a magnet, and the other methods have spin only where it found one. Wavenumbers are with the slab held still, so by the reduced mass the stretch of a bond to one of its atoms is too low, by up to about half where that atom is much the lighter. Reactants and products are each at their lowest found, and apart, from runs that aren't among those timed here. Free molecules and solids were relaxed in rev-vdW-DF2 too, in cells and meshes of their own, and each method has one cutoff for them and the slab. Atoms count as bonded within 1.22 times the sum of their covalent radii plus 0.1 Å, and hollows of different stacking aren't told apart.", "search": "The learned potential PET-MAD began 18 scans and 40 guesses with the bonds half made, and refined the lowest, which it also tried at 24 other places. Another learned potential climbed from 32 copies of the lowest tops. DFT tried 3 of the lowest paths, and a lower one may exist. Moves between sites and conformers are taken to be faster than the step. One calculator jumped between all these structures, which is the likely cause of any warning on its trajectory's energy.", "known_errors": ["Against 15 barriers of small molecules on Ru, Rh, Ir and NiAl, derived from measurements (three are those of functionals that match molecular beams, one of them RPBE), the mean absolute error was 0.41 eV (46% of the mean size) in rev-vdW-DF2, 0.50 (55%) in r²SCAN+rVV10, 0.35 (39%) in optB88-vdW and 0.16 (18%) in RPBE. On average rev-vdW-DF2 put the 7 from the gas 0.56 eV (77%) too low, the 5 splittings on the surface 0.29 eV (31%) too low and the 3 recombinations 0.28 eV (22%) too high. In rev-vdW-DF2, 29 differences between them of over 0.2 eV (0.87 on average) were 58% off, and 86% had the right sign. So rev-vdW-DF2 missed our pass mark (0.2 eV and 25%, with differences under 50% off and 85% right in sign). RPBE met it. Trends between faces are barely tested. No measured case had a halogen, a precursor or a large ligand, or was on Mo or a silicide.", "In all 26 whole reactions that were checked against tabulated enthalpies (of metal halides, carbonyls and RuO₄), all four methods put the way from the gaseous precursor to the film too far uphill, by a mean 1.6 to 1.9 eV a molecule (47% to 57% of the mean size). Their spread doesn't show this error, and how it's shared among the steps is unknown.", "A random 162 steps were searched again on PET-MAD alone, about three times as hard and from another seed. In rev-vdW-DF2 its top was over 0.1 eV lower (about 14% of a typical barrier) in 24, and that much higher in 11. Only 10 of the lower ones were converged saddles that lead to the products, and those were at most 0.5 eV lower.", "As a test of the program alone, VASP made r²SCAN+rVV10 single points on the same structures for 1099 steps of smaller fragments without spin. Its barriers differed from our DFT code's by a mean 0.004 eV (0.6% of their mean size), and by at most 0.03."], "outcome": "The top is a saddle that was converged on DFT's forces, with a negative curvature along its mode. DFT relaxations from its two sides gave the structures before and after it. Those could stop at 0.05 eV/Å, so either may be a shelf and no true minimum.", "top_above_the_reactants_eV": {"rev-vdW-DF2": 0.02, "r²SCAN+rVV10": 0.02, "optB88-vdW": 0.04, "RPBE": 0.03, "range": "0.02 eV, of values near zero (0.02 eV without RPBE)"}, "top_above_the_free_molecule_eV": {"rev-vdW-DF2": -3.1, "r²SCAN+rVV10": -3.47, "optB88-vdW": -3.01, "RPBE": -2.56, "range": "0.91 eV, 30% of their mean size (0.46 eV without RPBE)", "signs": "agree"}, "reaction_energy_eV": {"rev-vdW-DF2": -0.24, "r²SCAN+rVV10": -0.24, "optB88-vdW": -0.19, "RPBE": 0.09, "range": "0.33 eV, 174% of their mean size (0.05 eV without RPBE)", "signs": "differ, but only by RPBE's"}, "rates": {"about": "By transition-state theory, at kT/h over the highest in free energy of the top and the two sides, with no tunnelling, diffusion or count of equivalent paths. Where two fragments meet, a constant is per site, and is to be multiplied by both coverages. The adsorbate's atoms vibrate harmonically on a rigid slab, with imaginary modes and those under 50 cm⁻¹ raised to that, which understates the entropy of what is loosely bound.", "°C": [200, 300, 400], "forward": {"rev-vdW-DF2_zero_point_change_to_the_top_eV": -0.03, "rev-vdW-DF2_prefactor_over_the_top_at_300_°C_per_s": "5.0e+12", "log10_rate_constant_per_s": {"rev-vdW-DF2": [12.7, 12.8, 12.8], "r²SCAN+rVV10": [12.8, 12.8, 12.8], "optB88-vdW": [12.6, 12.7, 12.7], "RPBE": [12.3, 12.5, 12.7], "range": [0.5, 0.3, 0.1], "range_without_RPBE": [0.2, 0.1, 0.1]}}, "backward": {"rev-vdW-DF2_zero_point_change_to_the_top_eV": 0.0, "rev-vdW-DF2_prefactor_over_the_top_at_300_°C_per_s": "4.8e+12", "log10_rate_constant_per_s": {"rev-vdW-DF2": [9.8, 10.3, 10.7], "r²SCAN+rVV10": [9.9, 10.4, 10.7], "optB88-vdW": [10.3, 10.7, 11.0], "RPBE": [13.0, 13.1, 13.1], "range": [3.2, 2.8, 2.4], "range_without_RPBE": [0.5, 0.4, 0.3]}}, "from_the_gas": {"about": "Of an ideal gas that is trapped at every collision, and then either leaves or takes this step, on 15 sites a nm².", "collisions_per_site_and_s_at_10_Pa": [7700.0, 7000.0, 6500.0], "log10_chance_per_collision": {"rev-vdW-DF2": [0.0, 0.0, 0.0], "r²SCAN+rVV10": [0.0, 0.0, 0.0], "optB88-vdW": [0.0, 0.0, 0.0], "RPBE": [0.0, 0.0, 0.0], "range": [0.0, 0.0, 0.0], "range_without_RPBE": [0.0, 0.0, 0.0]}}}, "in_rev-vdW-DF2": {"apart": {"AlH2Br*": "Al to 3 Mo; H to 1 Mo (×2)", "AlHBr*": "Al to 3 Mo; Br to 3 Mo", "H*": "H to 3 Mo"}, "along_the_path": {"before": {"eV_against_the_top_on_the_structures_mesh": -0.01, "parting_Al1–H4_Å": 1.8, "bonded": "Al to 3 Mo; H to 1 Mo (×2)"}, "top": {"eV_against_the_top_on_the_structures_mesh": 0.0, "parting_Al1–H4_Å": 1.9, "bonded": "Al to 3 Mo; H to 1 Mo (×2)"}, "after": {"eV_against_the_top_on_the_structures_mesh": -0.2, "parting_Al1–H4_Å": 3.34, "bonded": "Al to 3 Mo; H to 1 Mo; H to 3 Mo"}}, "at_the_top": {"bonds_to_the_slab_Å": {"Al1–Mo(s)": [2.62, 2.66, 2.81], "H3–Mo(s)": [1.83], "H4–Mo(s)": [1.83]}, "own_bonds_Å": {"Al1–Br2": 2.27, "Al1–H3": 1.84, "Al1–H4": 1.9}, "bader_charge_e": -0.29, "bader_charges_e": {"Al1": 1.61, "Br2": -0.76, "H3": -0.57, "H4": -0.56}, "work_function_eV": {"clean": 4.84, "with_it": 5.24}, "d_band_centre_of_the_bonded_atoms_when_clean_eV": -0.21, "largest_move_of_a_slab_atom_Å": 0.09, "wavenumbers_cm-1": "73i 32 64 137 142 172 452 477 793 890 1461 1496", "structure_Å": "Al1 0.00 0.00 2.10; Br2 -0.45 -0.02 4.32; H3 1.47 -1.08 1.86; H4 1.10 1.49 1.69; Mo(s) -1.54 -1.05 0.00; Mo(s) 1.24 -1.13 0.04; Mo(s) 0.31 1.60 0.04"}}, "notes": ["No barrier was sought between the gas and its adsorbed state.", "In RPBE the top lies below the reactants or the products, so the barrier is only the rise to the higher of those."], "doubts": ["Some of these results are doubtful; see the notes after them."], "notes_on_the_results": {"doubts": ["AlHBr* is 0.15 eV higher in rev-vdW-DF2 in the lowest pose found with no bond past the usual limit."]}, "run_times": ["a search for a fragment's poses with the learned potential PET-MAD (68 atoms): 282 s on 16 vCPUs (Intel Xeon).", "a search for a step's saddles with the learned potential PET-MAD (68 atoms): 294 s on 16 vCPUs (AMD EPYC).", "rev-vdW-DF2 search for a saddle and its ends in our DFT code, with the learned potential PET-MAD choosing the steps, 2 runs (68 atoms): 105 to 2,963 s each on 16 vCPUs (AMD EPYC, Intel Xeon).", "rev-vdW-DF2 relaxation of a slab in our DFT code (64 atoms): 29 s on 16 vCPUs (AMD EPYC).", "rev-vdW-DF2 single point on a slab in our DFT code, with a search for lower electronic states, 3 runs (64 to 68 atoms): 20 to 741 s each on 16 vCPUs (AMD EPYC, Intel Xeon).", "r²SCAN+rVV10 single point on a slab in our DFT code, with a search for lower electronic states, 2 runs (64 to 68 atoms): 166 to 301 s each on 16 vCPUs (AMD EPYC, Intel Xeon).", "optB88-vdW single point on a slab in our DFT code, with a search for lower electronic states, 2 runs (64 to 68 atoms): 41 to 109 s each on 16 vCPUs (AMD EPYC, Intel Xeon).", "RPBE single point on a slab in our DFT code, with a search for lower electronic states, 2 runs (64 to 68 atoms): 45 to 66 s each on 16 vCPUs (AMD EPYC, Intel Xeon).", "searches for saddles and their ends with a learned potential, and not DFT (68 atoms): 15 s on one shared H100.", "rev-vdW-DF2 force constants of an adsorbate by finite differences in our DFT code (68 atoms): 983 s on 16 vCPUs (Intel Xeon)."]}